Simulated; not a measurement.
{"formula": "CuSCN", "space_group": "R3m", "property": "point defect", "of": {"defect": "interstitial H"}, "method": {"name": "DD-RSH-CAM supercell at one k-point, with the atoms held where r²SCAN left them after a search in PBEsol, and corrected for its size", "program": "VASP 6.6.1, with our DFT code for the band gap and the permittivities, and pydefect 0.10.1 for the correction", "known_error": "Hydrogen's levels were 0.13 eV from measured ones on average in eight semiconductors, though in wide gaps it came out deep where a shallow state is also seen."}, "notes": ["Charges from +1 to −1 were calculated, in a supercell of 48 atoms whose images lie 9.6 Å apart. There, at one mean-value k-point, away from Γ, VASP relaxed eleven defect structures with PBEsol, and then, with r²SCAN, the best at each charge that the defect held. A relaxation stops, often at its first step in the second functional, once it is predicted to gain under 4 meV more in the first or 8 meV in the second, and that gain is counted. One that runs out of steps may have up to 50 meV left. The size correction (after Kumagai and Oba) uses a static permittivity of 4.8 to 6.4 by axis.", "Only its likeliest places were calculated, so a lower one may have been missed. Only the nearest neighbours are listed, so longer bonds may be left out.", "The remaining notes are on the crystal's structure and ground state.", "r²SCAN puts Cu's and Ag's filled d levels too high, so such a compound's gap is typically 0.6 to 1.1 eV too narrow, and can close."], "caution": "Some of these results are doubtful; see the notes after them.", "values": {"host_band_gap_eV": 4.69, "stable_charges": [1, 0, -1], "transition_levels": [{"charges": "+1/0", "above_valence_band_eV": 1.09, "below_conduction_band_eV": 3.6}, {"charges": "0/-1", "above_valence_band_eV": 2.05, "below_conduction_band_eV": 2.64}]}, "structure": {"cell": {"a": 3.788, "c": 16.377}, "sites": [["Cu", "3a", 0, 0, 0], ["C", "3a", 0, 0, 0.1862], ["N", "3a", 0, 0, 0.115], ["S", "3a", 0, 0, 0.2876]], "relaxed_in": "r²SCAN", "starting_structure": "a calculated one from the Materials Project"}, "ground_state": {"method": "r²SCAN", "program": "our DFT code", "energy_above_hull_meV_per_atom": 286, "magnetic_order": "none"}, "notes_on_the_results": {"notes": ["VASP then ran DD-RSH-CAM on four of the defect's structures and on the perfect cell, with the atoms held. Those are the states that were stable in r²SCAN or might become so, and the hybrid hasn't tested any other charge. The valence-band top is the perfect cell's highest level, moved by r²SCAN's step from its k-point to the true top, and the gap of 4.7 eV is DD-RSH-CAM's by our DFT code. DD-RSH-CAM's share of exact exchange falls from 100% at short range to 22% at long range, which is the inverse of the crystal's electronic permittivity, and is half way between at 0.4 Å. In our tests DD-RSH-CAM gives Cu₂O its measured gap, but makes those of CuCl, CuBr and CuI 0.5 to 0.8 eV too wide.", "As the Fermi level rises through the gap, the defect's charge goes from +1 to 0, then −1. (+1/0) lies 1.09 eV above the valence-band top and 3.60 eV below the conduction-band bottom. (0/−1) lies 2.05 eV above the valence-band top and 2.64 eV below the conduction-band bottom.", "Counting from the valence-band top, the study from r²SCAN's energies, in HSE06's gap of 3.4 eV, has (+1/0) unsettled at 0.15 eV; (0/−1) at 1.10 eV. That puts (0/−1) 2.32 eV below HSE06's conduction-band bottom. That study's energy at a charge of 0 isn't plain r²SCAN's, whose self-interaction tends to spread a carrier. The trapped hole's energy is taken from its orbital, as calculated in the same structure without that carrier.", "At a charge of +1, it has 1 N at 1.04 Å. At a charge of 0, with one unpaired electron and 60% of the atoms' spin on one N, it has 1 C at 1.10 Å. At a charge of −1, it has 1 C at 1.10 Å.", "At a charge of 0, DD-RSH-CAM leaves a force of 2.5 eV/Å, net of any in the perfect cell, on an atom, so that state might gain up to some tenths of an eV by relaxing. With self-interaction taken out, the study in r²SCAN traps a hole 1.10 eV from the valence-band top, at a charge of 0. Methods can differ by half an eV or more on such a carrier, even on one structure."]}, "run_times": {"this_property": ["Our DFT code, r²SCAN DFPT permittivity and Born charges with their ground state (4 atoms, 196 k-points, further k-points of its own for the field's response): 30 s on 4 vCPUs (Intel Xeon Platinum 8375C).", "Our DFT code, RPA@r²SCAN dielectric matrix at one q-point with its ground state (4 atoms, 2×2×2 k-mesh, 609 empty bands, 150 eV screening cutoff): 11 s on 4 vCPUs (Intel Xeon).", "Our DFT code, DD-RSH-CAM single point (4 atoms, 196 k-points): 23 s on 16 vCPUs (Intel Xeon).", "Our DFT code, DD-RSH-CAM's screened stand-in single point with band energies (4 atoms, 196 k-points, bands at 1 k-point): 14 s on 16 vCPUs (AMD EPYC).", "Our DFT code, r²SCAN single point (4 atoms, 196 k-points): 5 s on 4 vCPUs (Intel Xeon Platinum 8259CL).", "Our DFT code, HSE06 single point with band energies (4 atoms, 196 k-points, bands at 1 k-point): 9 s on 16 vCPUs (AMD EPYC).", "Our DFT code, r²SCAN single point with band energies (4 atoms, 320 k-points, bands at 4 k-points): 3 s on 4 vCPUs (Intel Xeon 6975P-C).", "Our DFT code, r²SCAN DFPT Γ-point phonons, permittivity and Born charges with their ground state (4 atoms, 196 k-points, further k-points of its own for the field's response): 38 s on 4 vCPUs (Intel Xeon Platinum 8259CL).", "pydefect, finite-size charge corrections, 20 runs: 2 to 3 s each on 4 vCPUs, summing to 52 s.", "Its runs, timed or not, include those on the perfect crystal, and the semilocal search for the defect's structures."]}}